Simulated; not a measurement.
{"material": "amorphous SiO₂/largely crystalline HfO₂ with an oxide layer of 50% Nb and 50% Tm, at 10.9×10¹⁴ cations/cm²", "family": "thinner and thicker dipole layers between amorphous silica and largely crystalline hafnia", "design": {"dopant": "Nb", "codopant": "Tm", "share": 50, "cations": 12}, "added_cations_1e14_per_cm2": {"Nb": 5.44, "Tm": 5.44}, "method": "Learned potentials made this structure. NEP89 quenched the two films, and PET-MAD relaxed them, and then, with every mass set to 25 u, melted the middle of the stack at 5000 K, held it at 3200 K for 4.5 ps, cooled it to 1400 K in 9 ps and then to 100 K, and relaxed it. r²SCAN in our DFT code at 500 eV (PAW, Γ point, dipole correction) then relaxed it for up to 12 steps, towards 0.12 eV/Å. Atoms tagged 0 stayed where the potentials put them, and those tagged 2 moved as one body. The undoped stacks' and crystalline oxides' values were calculated beforehand in our DFT code, with the same PAW files. A threshold shift is the vacuum step of a blank, which is the same stack with a layer of HfO₂, less this stack's. The learned potential is poor for open 4f shells, so it melted Lu in place of Tm, and only the DFT relaxation tells the two apart. There Tm is trivalent, with its 4f electrons held in the core, so their levels are left out of the gap. The blank's layer has as many cations as this one. What HSE06 adds to the blank is taken from a blank with eight. No cell was tested for whether bonds still join the silica to the hafnia.", "check_against_measurements": "At this dose the method failed its check. With La, Al and Y, mean shifts from the blank were 0.37 V off, where predicting no shift gives 0.29, though the three came out in the measured order. From the stack with no layer, which wasn't the check's zero, they were 0.20 V off. The measured values were interpolated or scaled from other doses, and the other elements and quantities are unchecked at this one. No measured shift was compared for Nb. No measured shift was compared for Tm.", "limits": "There is no silicon channel, gate metal or fixed charge, and the layer was put at the interface by hand. The potentials have no explicit long-range electrostatics. PET-MAD's energies favour large dipoles more than r²SCAN's do, so it probably exaggerates differences between layers. The slab's free faces can set its gap. The melt's height is fixed by an assumed volume for each oxide, which the added thickness mostly repeats.", "note": "This is one small glass. Its step scatters from glass to glass by 0.6 to 1.2 V, depending on the layer, so only the mean of many is a prediction. A state's shares are as our DFT code divides it among the atoms, and another division would give other shares.", "caution": "Some of these results are doubtful; see the notes after them.", "zero_of_the_shifts": "The blank only adds HfO₂ to HfO₂, which should shift nothing, yet its vacuum step lies 0.41 ± 0.05 V from that of the stack with no layer, for an unknown cause. So the zero of these shifts is unsure by about that much, and those from the blank were mostly more negative than the measured ones. This layer's mean shift is negative from the blank and positive from the stack with no layer, so the calculation doesn't show which way it moves a threshold.", "threshold_shift_of_all_cells_V": {"mean": -0.107, "standard_error": 0.078, "cells": 128, "mean_from_the_stack_with_no_layer": 0.303}, "r2SCAN": {"vacuum_step_hafnia_less_silica_eV": -1.998, "slab_gap_eV": 3.198, "highest_filled_state_shares": {"Si": 0.01, "O": 0.95, "Hf": 0.0, "Tm": 0.03, "Nb": 0.01}, "lowest_empty_state_shares": {"Si": 0.0, "O": 0.32, "Hf": 0.06, "Tm": 0.02, "Nb": 0.6}, "threshold_shift_V": 0.65, "largest_force_left_eV_per_angstrom": 0.109, "dopants": {"Nb": {"effective_coordination_number": 4.48, "oxygen_bond_angstrom": 1.907, "share_of_its_oxygens_on_Si": 0.32, "share_of_its_oxygens_on_Hf": 0.43}, "Tm": {"effective_coordination_number": 5.01, "oxygen_bond_angstrom": 2.188, "share_of_its_oxygens_on_Si": 0.38, "share_of_its_oxygens_on_Hf": 0.38}}, "Si_O_Si_bridges": 39, "oxygens_on_one_Si": 18, "O_O_bonds": 0}, "structure_from_the_learned_potentials": {"cell_angstrom": [10.5, 10.5, 31.0], "elements": "Si O Si Si Si O O O O Si O O Si O O O O O Si O O Si O O Si Si O Si O Si O O O O Si O O Si O Si O O O Si Si O Si Si Si O Si O O O Si O O O O O O O O Si O O O O O Si O O O Hf Hf Hf Hf Hf Hf O Hf O Hf O O O O O Hf Hf O O O O Hf O O O Hf O O O O O Hf O O O O Hf Hf Hf Hf O O O O O O O O Hf O Hf O O O Hf O O O O Hf O O O O Hf O Hf O O Hf O O Tm O O Tm O O O O O Nb O Nb Tm O O Tm Tm O O O Tm Nb Nb Nb O O O O O O O O O O Nb", "tags": "111101100011101111100011001001100010010001111001001111000110010000110111121221211111212122211222211112121211212212112211112112211122112222221222111111111111111111111111111111111111", "positions_angstrom": [[8.351, 8.276, 12.165], [7.947, 9.66, 12.942], [4.905, 8.903, 10.337], [2.582, 7.766, 9.442], [8.864, 7.868, 6.426], [6.459, 0.816, 14.45], [2.088, 7.341, 10.912], [5.533, 2.681, 6.763], [7.373, 4.471, 6.123], [2.384, 2.802, 8.979], [5.285, 10.45, 10.612], [9.206, 4.0, 10.377], [5.058, 3.576, 11.318], [10.433, 10.126, 8.654], [5.455, 2.431, 10.2], [9.112, 1.447, 9.852], [8.523, 8.432, 10.533], [3.156, 1.59, 9.781], [7.638, 7.604, 9.43], [9.747, 3.645, 5.474], [7.304, 3.575, 8.567], [9.928, 2.061, 5.854], [6.256, 3.687, 12.402], [10.204, 7.893, 15.525], [4.35, 5.27, 8.883], [6.373, 3.944, 7.274], [3.491, 9.111, 9.508], [0.784, 9.171, 7.642], [3.167, 4.187, 8.764], [3.1, 7.464, 12.216], [10.421, 2.251, 12.021], [6.188, 0.344, 5.744], [8.029, 0.079, 7.59], [1.421, 7.861, 8.327], [10.053, 2.616, 10.531], [2.064, 2.247, 7.515], [4.922, 0.519, 8.097], [3.24, 10.23, 18.697], [10.311, 8.581, 6.505], [8.949, 4.845, 6.256], [3.718, 6.763, 8.962], [4.494, 8.161, 11.699], [7.213, 7.193, 12.386], [8.447, 4.624, 9.111], [4.728, 1.111, 9.635], [1.906, 10.106, 6.959], [2.13, 1.106, 6.382], [7.432, 10.06, 14.412], [5.07, 1.144, 6.597], [5.334, 5.141, 7.614], [2.501, 9.595, 14.351], [6.601, 8.866, 15.213], [3.699, 3.242, 12.213], [7.766, 5.994, 9.641], [7.746, 10.481, 5.984], [3.649, 1.097, 5.798], [9.071, 6.394, 5.751], [4.996, 4.929, 10.358], [3.54, 6.865, 20.031], [9.815, 1.931, 7.483], [0.899, 1.515, 5.383], [1.373, 3.484, 14.102], [9.45, 4.824, 7.813], [9.256, 0.728, 8.422], [8.181, 7.773, 7.911], [7.981, 8.925, 5.544], [3.476, 6.106, 12.903], [2.06, 9.082, 18.702], [8.751, 1.072, 5.267], [10.081, 6.982, 14.173], [6.107, 8.138, 9.552], [1.0, 2.948, 9.796], [2.107, 9.153, 21.535], [7.061, 9.174, 25.304], [0.512, 4.945, 18.296], [8.811, 6.59, 24.205], [5.309, 1.338, 24.203], [3.362, 5.114, 21.452], [5.309, 6.588, 24.206], [8.342, 3.604, 14.207], [7.221, 5.062, 21.596], [8.847, 0.81, 21.977], [8.923, 2.231, 20.34], [6.239, 0.349, 17.242], [1.808, 10.469, 25.674], [8.767, 3.682, 21.817], [0.064, 5.181, 23.726], [1.69, 6.42, 21.996], [0.06, 9.177, 25.305], [1.809, 6.588, 24.21], [0.056, 10.431, 23.721], [1.953, 1.151, 22.111], [1.579, 3.856, 21.844], [3.558, 10.426, 23.719], [0.06, 3.924, 25.307], [7.061, 2.451, 23.915], [1.807, 2.775, 25.73], [5.322, 5.952, 21.901], [8.873, 7.608, 19.698], [7.198, 3.777, 19.715], [8.764, 6.303, 22.051], [8.811, 8.026, 25.732], [3.823, 3.37, 20.82], [5.309, 10.467, 25.675], [6.884, 10.383, 21.636], [0.061, 7.707, 23.915], [2.24, 4.844, 19.432], [7.194, 6.335, 20.018], [8.808, 10.467, 25.679], [3.717, 10.47, 21.577], [8.811, 1.339, 24.204], [3.56, 9.174, 25.303], [0.356, 10.4, 21.642], [1.81, 8.028, 25.733], [5.312, 1.136, 22.098], [7.002, 3.525, 17.002], [7.062, 10.424, 23.719], [3.559, 7.7, 23.917], [5.279, 9.074, 21.955], [10.261, 8.702, 20.752], [3.081, 4.632, 16.57], [6.534, 1.924, 18.303], [0.059, 2.459, 23.912], [1.969, 2.716, 20.159], [4.488, 8.223, 17.082], [7.061, 7.701, 23.916], [8.807, 5.217, 25.676], [1.621, 7.669, 20.279], [0.195, 1.282, 20.215], [0.53, 0.016, 17.12], [5.31, 2.775, 25.729], [3.556, 5.174, 23.723], [10.476, 4.984, 21.624], [10.399, 4.593, 16.447], [7.057, 5.175, 23.721], [3.559, 2.452, 23.915], [5.308, 5.216, 25.679], [3.558, 3.923, 25.306], [8.811, 2.775, 25.732], [1.807, 1.34, 24.201], [9.786, 7.852, 12.845], [5.31, 8.026, 25.73], [7.06, 3.923, 25.304], [1.81, 5.218, 25.686], [10.138, 2.258, 15.561], [6.297, 2.883, 14.56], [4.696, 2.795, 18.186], [8.673, 10.38, 15.454], [1.865, 2.053, 12.678], [9.559, 8.518, 18.109], [2.046, 8.893, 15.763], [2.913, 0.914, 19.79], [10.313, 3.759, 19.817], [7.442, 8.894, 20.374], [9.57, 0.998, 16.64], [2.336, 8.463, 13.226], [5.132, 9.644, 16.156], [7.033, 5.453, 13.407], [1.369, 6.845, 17.831], [8.845, 5.85, 18.147], [3.57, 6.311, 17.808], [5.494, 7.75, 20.355], [4.024, 2.52, 15.276], [7.085, 1.226, 20.114], [5.652, 5.956, 18.032], [3.371, 4.59, 14.222], [10.13, 4.194, 14.677], [3.32, 2.75, 16.977], [0.655, 8.533, 17.003], [1.788, 0.431, 13.911], [5.469, 4.882, 14.694], [3.563, 0.421, 17.271], [0.028, 6.3, 19.996], [0.738, 5.857, 14.082], [4.452, 9.608, 19.624], [4.085, 9.892, 14.64], [1.655, 2.802, 18.019], [8.689, 1.795, 18.198], [8.858, 5.947, 14.462], [7.188, 4.994, 18.197]]}, "structure_after_r2SCAN": {"cell_angstrom": [10.5, 10.5, 31.0], "elements": "Si O Si Si Si O O O O Si O O Si O O O O O Si O O Si O O Si Si O Si O Si O O O O Si O O Si O Si O O O Si Si O Si Si Si O Si O O O Si O O O O O O O O Si O O O O O Si O O O Hf Hf Hf Hf Hf Hf O Hf O Hf O O O O O Hf Hf O O O O Hf O O O Hf O O O O O Hf O O O O Hf Hf Hf Hf O O O O O O O O Hf O Hf O O O Hf O O O O Hf O O O O Hf O Hf O O Hf O O Tm O O Tm O O O O O Nb O Nb Tm O O Tm Tm O O O Tm Nb Nb Nb O O O O O O O O O O Nb", "tags": "111101100011101111100011001001100010010001111001001111000110010000110111121221211111212122211222211112121211212212112211112112211122112222221222111111111111111111111111111111111111", "positions_angstrom": [[8.495, 8.32, 12.043], [8.187, 9.743, 12.784], [4.919, 8.915, 10.308], [2.586, 7.766, 9.431], [8.864, 7.868, 6.426], [6.673, 0.715, 14.451], [2.116, 7.298, 10.894], [5.533, 2.681, 6.763], [7.373, 4.471, 6.123], [2.384, 2.802, 8.979], [5.276, 10.466, 10.616], [9.23, 4.023, 10.356], [5.233, 3.567, 11.202], [10.433, 10.126, 8.654], [5.519, 2.434, 10.052], [9.128, 1.447, 9.866], [8.603, 8.465, 10.417], [3.17, 1.607, 9.821], [7.645, 7.61, 9.411], [9.747, 3.645, 5.474], [7.304, 3.575, 8.567], [9.928, 2.061, 5.854], [6.493, 3.64, 12.206], [10.594, 7.751, 15.273], [4.35, 5.27, 8.883], [6.373, 3.944, 7.274], [3.488, 9.118, 9.5], [0.784, 9.171, 7.642], [3.167, 4.187, 8.764], [3.168, 7.411, 12.163], [10.413, 2.354, 12.077], [6.188, 0.344, 5.744], [8.029, 0.079, 7.59], [1.421, 7.861, 8.327], [10.03, 2.627, 10.566], [2.064, 2.247, 7.515], [4.922, 0.519, 8.097], [3.519, 10.15, 18.428], [10.311, 8.581, 6.505], [8.949, 4.845, 6.256], [3.718, 6.763, 8.962], [4.532, 8.157, 11.655], [7.318, 7.296, 12.314], [8.443, 4.633, 9.098], [4.741, 1.108, 9.615], [1.906, 10.106, 6.959], [2.13, 1.106, 6.382], [7.724, 10.024, 14.293], [5.07, 1.144, 6.597], [5.334, 5.141, 7.614], [2.758, 9.616, 14.148], [6.947, 8.776, 15.058], [3.914, 3.231, 12.115], [7.764, 5.998, 9.647], [7.746, 10.481, 5.984], [3.649, 1.097, 5.798], [9.071, 6.394, 5.751], [5.079, 4.94, 10.307], [3.852, 6.788, 19.741], [9.815, 1.931, 7.483], [0.899, 1.515, 5.383], [1.677, 3.395, 13.857], [9.45, 4.824, 7.813], [9.256, 0.728, 8.422], [8.181, 7.773, 7.911], [7.981, 8.925, 5.544], [3.634, 6.077, 12.831], [2.354, 8.991, 18.447], [8.751, 1.072, 5.267], [10.284, 6.887, 13.922], [6.125, 8.17, 9.522], [1.04, 2.887, 9.882], [2.423, 9.079, 21.266], [7.386, 9.085, 25.019], [0.858, 4.832, 17.975], [9.136, 6.501, 23.92], [5.634, 1.249, 23.917], [3.678, 5.018, 21.153], [5.634, 6.499, 23.921], [8.583, 3.529, 14.003], [7.543, 4.984, 21.306], [9.167, 0.727, 21.711], [9.237, 2.169, 20.077], [6.469, 0.224, 17.125], [2.133, 10.38, 25.388], [9.087, 3.614, 21.555], [0.389, 5.092, 23.441], [2.013, 6.339, 21.723], [0.386, 9.088, 25.02], [2.134, 6.499, 23.924], [0.382, 10.342, 23.436], [2.27, 1.074, 21.834], [1.897, 3.781, 21.59], [3.883, 10.337, 23.433], [0.386, 3.836, 25.022], [7.386, 2.362, 23.63], [2.133, 2.686, 25.445], [5.651, 5.878, 21.612], [9.204, 7.527, 19.439], [7.495, 3.71, 19.45], [9.091, 6.233, 21.769], [9.136, 7.937, 25.447], [4.139, 3.265, 20.572], [5.634, 10.378, 25.39], [7.208, 10.296, 21.353], [0.386, 7.618, 23.63], [2.569, 4.749, 19.188], [7.546, 6.247, 19.732], [9.133, 10.378, 25.394], [4.037, 10.385, 21.29], [9.136, 1.25, 23.919], [3.886, 9.085, 25.018], [0.676, 10.32, 21.362], [2.135, 7.939, 25.448], [5.627, 1.05, 21.816], [7.267, 3.426, 16.75], [7.387, 10.335, 23.434], [3.884, 7.612, 23.632], [5.599, 8.99, 21.655], [10.584, 8.63, 20.474], [3.306, 4.51, 16.366], [6.807, 1.851, 18.076], [0.385, 2.37, 23.627], [2.261, 2.636, 19.908], [4.75, 8.165, 16.833], [7.386, 7.612, 23.63], [9.132, 5.128, 25.391], [1.947, 7.586, 20.018], [0.502, 1.218, 19.96], [0.764, -0.048, 17.03], [5.635, 2.686, 25.444], [3.881, 5.085, 23.438], [10.8, 4.913, 21.329], [10.761, 4.56, 16.114], [7.383, 5.086, 23.436], [3.884, 2.363, 23.63], [5.633, 5.127, 25.394], [3.884, 3.834, 25.021], [9.137, 2.686, 25.447], [2.132, 1.251, 23.916], [9.927, 7.83, 12.664], [5.635, 7.937, 25.444], [7.385, 3.834, 25.019], [2.135, 5.129, 25.4], [10.474, 2.207, 15.347], [6.576, 2.825, 14.371], [4.959, 2.704, 17.956], [8.997, 10.326, 15.276], [2.017, 2.04, 12.304], [9.819, 8.407, 17.829], [2.297, 9.04, 15.609], [3.187, 0.825, 19.523], [10.639, 3.69, 19.554], [7.767, 8.816, 20.103], [9.886, 0.97, 16.447], [2.392, 8.397, 13.171], [5.438, 9.57, 15.908], [7.249, 5.455, 13.208], [1.696, 6.76, 17.554], [9.191, 5.686, 17.874], [3.886, 6.202, 17.532], [5.82, 7.666, 20.036], [4.332, 2.434, 15.074], [7.397, 1.162, 19.871], [5.987, 5.938, 17.801], [3.616, 4.474, 14.058], [10.399, 4.085, 14.364], [3.59, 2.584, 16.748], [0.951, 8.455, 16.776], [2.133, 0.461, 13.613], [5.741, 4.806, 14.525], [3.813, 0.382, 17.014], [0.362, 6.23, 19.709], [0.875, 5.725, 13.632], [4.742, 9.536, 19.347], [4.369, 9.766, 14.382], [1.908, 2.72, 17.777], [8.973, 1.78, 17.966], [9.058, 5.895, 14.304], [7.505, 4.92, 17.92]]}, "notes_on_the_results": {"known_limit": "Where our DFT code holds a lanthanide's 4f shell in the core, it uses pslibrary's PAW files with an added f projector. That projector was set by agreement with VASP, so a repeat in VASP isn't wholly independent. "}, "run_times": ["melt and quench of 2 cells with the learned potential PET-MAD, 64 runs (180 atoms): 2,581 to 5,042 s each on 4 vCPUs (AMD EPYC, Intel Xeon).", "r²SCAN relaxation in our DFT code, 128 runs (180 atoms): 157 to 736 s each on 16 vCPUs (AMD EPYC, Intel Xeon).", "HSE06 single point in our DFT code, 4 runs (180 atoms): 952 to 1,019 s each on 16 vCPUs (AMD EPYC)."]}